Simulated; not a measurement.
{"formula": "Zn2Ga2O5", "space_group": "R3m", "property": "lattice thermal conductivity", "of": {"temperature_K": 600}, "method": {"name": "the phonons' Boltzmann equation with three-phonon, four-phonon and isotope scattering, and wave-like tunnelling between branches, on forces from r²SCAN", "program": "The DFT code, phono3py 4.13 and FourPhonon 1.3, with our own scripts for the force constants", "known_error": "In our test of r²SCAN near 300 K on 7 crystals with such strongly damped phonons, it was typically a factor of 1.4 from the measured value, and mostly too low."}, "notes": ["The crystal is taken as perfectly ordered, and any mixing of its elements on one kind of site, as in a solid solution, would usually lower the conductivity, and greatly if their masses differ widely.", "The conductivity is a mean over directions, for the perfect lattice as it is at 0 K, whether or not that survives to this temperature.", "The force constants were fitted to the forces in 158 randomly displaced supercells, with Born charges found by perturbation theory with r²SCAN.", "The strongest bonds set the cubic forces' share, which says little of a loosely held atom.", "The carriers' medians are weighted by the heat that each mode carries, and that of the free path needn't be the product of the other two. These medians follow whichever modes still carry the heat, so more scattering can raise them.", "Branches are counted from the lowest at each wavevector.", "The phonons' mesh has 1,089 wavevectors, and a listed mode's share of the heat is that of all its equivalent wavevectors together. The modes nearest Γ also stand for the longer waves that the mesh misses, so their shares, and those of the lowest frequencies, depend on the mesh.", "Tunnelling between branches is in the conductivity, and is left out of the shares of the heat and of the medians.", "The grains' walls are taken to scatter every phonon. The values by axis within one grain have the bulk crystal's tunnelling.", "An element's sites are numbered in the order in which the structure lists them.", "Wavevectors q are in the reciprocal axes of the conventional cell.", "The remaining notes are on the crystal's structure and ground state.", "The gap of an oxide of Zn, Cd, In or tetravalent Sn in r²SCAN is often half the real one."], "caution": "Some of these results are doubtful; see the notes after them.", "values": {"conductivity_W_per_m_K": 4.9, "conductivity_by_axis_W_per_m_K": {"a": 5.1, "b": 5.1, "c": 4.5}, "isotopically_pure_conductivity_W_per_m_K": 5.0, "conductivity_in_100_nm_grains_W_per_m_K": 4.0, "conductivity_by_axis_within_one_100_nm_grain_W_per_m_K": {"a": 4.5, "b": 4.5, "c": 2.9}, "frequency_below_which_heat_is_carried_in_100_nm_grains_cm-1": {"50%": 103, "90%": 306}, "percent_of_heat_by_the_lowest_three_branches_in_100_nm_grains": 46, "lattice_thermal_diffusivity_mm2_per_s": 1.4, "isochoric_heat_capacity_MJ_per_m3_K": 3.53, "heat_carriers": {"median_free_path_nm": 10, "median_speed_km_per_s": 2.9, "median_lifetime_ps": 3.2, "percent_of_heat_capacity_that_carries_half_the_heat": 1.7}, "frequency_below_which_heat_is_carried_cm-1": {"50%": 84, "90%": 265}, "percent_of_heat_by_frequency_cm-1": {"0 to 50": 29, "50 to 100": 30, "100 to 150": 16, "150 to 200": 10, "200 to 250": 5, "250 to 300": 2, "300 to 350": 4, "over 350": 4}, "percent_of_heat_by_branch": {"1": 21, "2": 23, "3": 10, "4": 9, "5": 5, "6": 2, "7 to 27": 30}, "modes_that_carry_the_most_heat": [{"branch": 2, "at": "q = (1/11, 0, 0)", "equivalent_wavevectors": 6, "frequency_cm-1": 32, "speed_km_per_s": 3.2, "lifetime_ps": 28, "percent_of_heat": 3.4}, {"branch": 3, "at": "q = (0, 0, 1/3)", "equivalent_wavevectors": 2, "frequency_cm-1": 24, "speed_km_per_s": 7.2, "lifetime_ps": 75, "percent_of_heat": 3.3}, {"branch": 2, "at": "q = (0, 1/11, 1/3)", "equivalent_wavevectors": 6, "frequency_cm-1": 36, "speed_km_per_s": 3.5, "lifetime_ps": 25, "percent_of_heat": 3.2}, {"branch": 2, "at": "q = (0, 0, 1/3)", "equivalent_wavevectors": 2, "frequency_cm-1": 10, "speed_km_per_s": 2.9, "lifetime_ps": 380, "percent_of_heat": 2.7}, {"branch": 1, "at": "q = (0, 0, 1/3)", "equivalent_wavevectors": 2, "frequency_cm-1": 10, "speed_km_per_s": 2.9, "lifetime_ps": 380, "percent_of_heat": 2.7}, {"branch": 4, "at": "q = (1/11, 0, 1/3)", "equivalent_wavevectors": 6, "frequency_cm-1": 76, "speed_km_per_s": 6.2, "lifetime_ps": 4.5, "percent_of_heat": 1.9}, {"branch": 2, "at": "q = (1/11, 0, 1/3)", "equivalent_wavevectors": 6, "frequency_cm-1": 35, "speed_km_per_s": 3.3, "lifetime_ps": 15, "percent_of_heat": 1.9}, {"branch": 3, "at": "q = (0, 0, 2/3)", "equivalent_wavevectors": 2, "frequency_cm-1": 47, "speed_km_per_s": 7.1, "lifetime_ps": 31, "percent_of_heat": 1.8}], "heat_capacity_weighted_anharmonic_linewidth_percent_of_frequency": 6.7, "cubic_forces_at_classical_thermal_displacements_percent_of_harmonic": 23, "four_phonon_percent_of_heat_carrying_phonons_scattering": 14, "tunnelling_percent_of_conductivity": 12}, "structure": {"cell": {"a": 3.176, "c": 33.635}, "sites": [["Zn", "3a", 0, 0, 0], ["Zn", "3a", 0, 0, 0.1598], ["Ga", "3a", 0, 0, 0.4133], ["Ga", "3a", 0, 0, 0.5798], ["O", "3a", 0, 0, 0.08], ["O", "3a", 0, 0, 0.2183], ["O", "3a", 0, 0, 0.3538], ["O", "3a", 0, 0, 0.4728], ["O", "3a", 0, 0, 0.9415]], "relaxed_in": "r²SCAN", "starting_structure": "a calculated one from the Alexandria database"}, "ground_state": {"method": "r²SCAN", "program": "dft", "energy_above_hull_meV_per_atom": 89, "magnetic_order": "none"}, "notes_on_the_results": {"notes": ["The conductivity would be 15% higher without four-phonon scattering, and unchanged in the relaxation-time approximation.", "Our own correction for the longest sound waves, which phono3py's mesh samples poorly, has taken 5% off the conductivity.", "Tunnelling isn't calculated again for the mean values without four-phonon scattering, with one isotope of each element and in grains, but is held at 0.57 W/(m K).", "By the fitted force constants, the lowest optical mode at Γ is 64 cm⁻¹, moving the atoms mostly perpendicular to c, with 66% of its kinetic energy on Ga (55% on Ga2 and 10% on Ga1), 21% on O and 14% on Zn; and the lowest mode of the waves that double the cell, at q = (0, 0, 3/2), is 36 cm⁻¹, moving the atoms mostly perpendicular to c, with 51% of its kinetic energy on Zn (26% on Zn2 and 25% on Zn1), 30% on Ga (30% on Ga1) and 19% on O. Under 40 cm⁻¹ the fit can be off by tens of cm⁻¹, and can hide a weak instability.", "At 600 K its phonons are strongly damped. Heat then also shifts their frequencies, which is left out, and can change the value by a third or more.", "A separate calculation of its harmonic spectrum, by frozen waves, found no imaginary mode at its own wavevectors."]}, "run_times": {"this_property": ["Drawing of randomly displaced supercells: 1 s on 4 vCPUs (Intel Xeon).", "r²SCAN single point, 114 runs: from 6 s (27 atoms, 24 k-points) to 62 s (45 atoms, 12 k-points) on 4 vCPUs, summing to 32 min.", "r²SCAN single point, 48 runs: from 5 s (36 atoms, 24 k-points) to 39 s (45 atoms, 24 k-points) on 16 vCPUs, summing to 11 min.", "r²SCAN DFPT permittivity and Born charges with their ground state (9 atoms, 169 k-points, further k-points of its own for the field's response): 52 s on 4 vCPUs (AMD EPYC 9R45).", "phono3py and FourPhonon, phonon Boltzmann transport with three-phonon scattering and randomly sampled four-phonon processes, after a fit of force constants to given forces (9 atoms, 1,089 three-phonon q-points): 8.8 min on 16 vCPUs (AMD EPYC).", "Together these used 7.5 vCPU-hours."]}}